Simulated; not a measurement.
{"formula": "Zr2RhIr3Si4", "space_group": "P-4m2", "property": "Bader charges", "method": {"name": "r²SCAN, with Bader's analysis of the density", "program": "our DFT code", "known_error": "In our tests on over 100 crystals, our DFT code's and VASP's mean charges of an element differed by 0.01 e in the median, and by about 0.3 e at most, in perchlorates, where our DFT code's match a calculation with all the electrons."}, "notes": ["Sites are numbered by element in the order of the structure's list, and are given only where an element's atoms differ by 0.05 e or more.", "A Bader charge is not an oxidation state: in a salt it's usually smaller, and in an alloy it also counts how the atoms share the space.", "Our own script averages the atoms' charges, and gives any maximum of the density on a bond between two like atoms of a non-metal or metalloid to those atoms.", "Electrons between the atoms, as in an electride, count as an atom's unless the density has a maximum there.", "The values leave out spin–orbit coupling."], "structure": {"cell": {"a": 4.02, "c": 9.703}, "sites": [["Zr", "2g", 0, 0.5, 0.2535], ["Rh", "1a", 0, 0, 0], ["Ir", "1b", 0.5, 0.5, 0], ["Ir", "2g", 0, 0.5, 0.6295], ["Si", "1c", 0.5, 0.5, 0.5], ["Si", "1d", 0, 0, 0.5], ["Si", "2g", 0, 0.5, 0.8669]], "relaxed_in": "r²SCAN", "starting_structure": "a calculated one from the Alexandria database"}, "values": {"mean_charges_e": {"Zr": 1.79, "Rh": -1.01, "Ir": -2.64, "Si": 1.34}, "charges_of_unlike_sites_e": {"Ir1": -1.85, "Ir2": -3.03, "Si1": 1.49, "Si2": 1.5, "Si3": 1.18}, "mean_basin_volumes_Å3": {"Zr": 14.2, "Rh": 18.0, "Ir": 24.4, "Si": 9.3}}, "ground_state": {"method": "r²SCAN", "program": "our DFT code", "energy_above_hull_meV_per_atom": 26, "magnetic_order": "none"}, "run_times": {"this_property": ["Our DFT code, r²SCAN single point with Bader charges (10 atoms, 576 k-points): 70 s on 4 vCPUs (AMD EPYC)."]}}